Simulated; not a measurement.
{"formula": "Hf4CoZn3", "space_group": "P4/mmm", "property": "Bader charges", "method": {"name": "r²SCAN, with Bader's analysis of the density", "program": "our DFT code", "known_error": "In our tests on over 100 crystals, our DFT code's and VASP's mean charges of an element differed by 0.01 e in the median, and by about 0.3 e at most, in perchlorates, where our DFT code's match a calculation with all the electrons."}, "notes": ["Sites are numbered by element in the order of the structure's list, and are given only where an element's atoms differ by 0.05 e or more.", "A Bader charge is not an oxidation state: in a salt it's usually smaller, and in an alloy it also counts how the atoms share the space.", "Our own script averages the atoms' charges, and gives any maximum of the density on a bond between two like atoms of a non-metal or metalloid to those atoms.", "Electrons between the atoms, as in an electride, count as an atom's unless the density has a maximum there.", "The values leave out spin–orbit coupling.", "The remaining notes are on the crystal's structure and ground state.", "r²SCAN puts the magnetic metals Cr, Fe and Co too low in energy beside many of their compounds, so one that has been made can seem unstable, most of all where that element is among its competing phases.", "r²SCAN can give a metal moments that are too large, or that the real one lacks, and can choose the wrong order."], "caution": "The crystal's structure or ground state is in some doubt; see the notes after the results.", "values": {"mean_charges_e": {"Hf": 1.15, "Co": -1.33, "Zn": -1.09}, "charges_of_unlike_sites_e": {"Hf1": 1.22, "Hf2": 1.08}, "mean_basin_volumes_Å3": {"Hf": 16.0, "Co": 18.1, "Zn": 18.6}}, "structure": {"cell": {"a": 3.236, "c": 13.168}, "sites": [["Hf", "2g", 0, 0, 0.118], ["Hf", "2g", 0, 0, 0.3728], ["Co", "1c", 0.5, 0.5, 0], ["Zn", "1d", 0.5, 0.5, 0.5], ["Zn", "2h", 0.5, 0.5, 0.2454]], "relaxed_in": "r²SCAN", "starting_structure": "a calculated one from the Alexandria database"}, "ground_state": {"method": "r²SCAN", "program": "our DFT code", "energy_above_hull_meV_per_atom": 23, "magnetic_order": "ferromagnetic", "kind_of_order_is_decided_in_this_method": false}, "notes_on_the_results": {"notes": ["The remaining notes are on the crystal's structure and ground state.", "The magnetic order is undecided, since the lowest states are too close to rank with confidence."]}, "run_times": {"this_property": ["Our DFT code, r²SCAN single point with Bader charges (8 atoms, 800 k-points, spin-polarised): 95 s on 4 vCPUs (AMD EPYC)."]}}